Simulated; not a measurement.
{"formula": "Ti3Co2Ir", "space_group": "P-3m1", "property": "magnetic moments under pressure", "method": {"name": "r²SCAN, from cells of slightly less and more volume with the shape and atoms relaxed, at 0 K", "program": "dft", "known_error": "In our tests of r²SCAN on three strongly magnetic metals, the net moment's fall with pressure was within 12% of the measured one in two of them, but three times too small in YFe₂, and in 29 crystals whose d ln m/d ln V was 1 or more, another meta-GGA found no magnetic order in half, and typically differed by a factor of two in the rest."}, "notes": ["The values leave out spin–orbit coupling.", "The remaining notes are on the crystal's structure and ground state.", "r²SCAN can give a metal moments that are too large, or that the real one lacks, and can choose the wrong order."], "values": {"log_moment_slope_with_log_volume": 1.52, "hydrostatic_bulk_modulus_GPa": 188}, "structure": {"cell": {"a": 4.288, "c": 10.516}, "sites": [["Ti", "2c", 0, 0, 0.2437], ["Ti", "2d", "1/3", "2/3", 0.0781], ["Ti", "2d", "1/3", "2/3", 0.5845], ["Co", "1a", 0, 0, 0], ["Co", "1b", 0, 0, 0.5], ["Co", "2d", "1/3", "2/3", 0.8342], ["Ir", "2d", "1/3", "2/3", 0.3329]], "relaxed_in": "r²SCAN", "starting_structure": "a calculated one from the Alexandria database"}, "ground_state": {"method": "r²SCAN", "program": "dft", "energy_above_hull_meV_per_atom": 0, "magnetic_order": "ferromagnetic"}, "notes_on_the_results": {"notes": ["With 2% less and more volume (steps of 0.02 in ln V), and the shape and atoms relaxed, in the same magnetic order, the pressure changes by +3.92 and −3.60 GPa, which is a bulk modulus of 188 GPa. Each 1% of volume changes a by 0.33% and c by 0.34%.", "The integral of the spin density's size, which is 0.65 μB per atom, changes by −3.00% when squeezed and by +3.09% when stretched, so d ln m/d ln V is 1.52. The net moment changes by −0.007 and +0.006 μB per formula unit."]}, "run_times": {"this_property": ["r²SCAN relaxation in a fixed cell, 5 runs (12 atoms, 576 k-points, spin-polarised): from 15 s (2 steps) to 50 s (1 step) on 16 vCPUs, summing to 3.4 min."]}}